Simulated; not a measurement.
{"formula": "La5Sn2Bi", "space_group": "I4/mcm", "property": "magnetic moments under pressure", "method": {"name": "r²SCAN, from cells of slightly less and more volume with the shape and atoms relaxed, at 0 K", "program": "dft", "known_error": "In our tests of r²SCAN on three strongly magnetic metals, the net moment's fall with pressure was within 12% of the measured one in two of them, but three times too small in YFe₂, and in 29 crystals whose d ln m/d ln V was 1 or more, another meta-GGA found no magnetic order in half, and typically differed by a factor of two in the rest."}, "notes": ["The values leave out spin–orbit coupling.", "The remaining notes are on the crystal's structure and ground state.", "r²SCAN can give a metal moments that are too large, or that the real one lacks, and can choose the wrong order."], "structure": {"cell": {"a": 8.633, "c": 14.689}, "sites": [["La", "4c", 0, 0, 0], ["La", "16l", 0.1592, 0.6592, 0.1472], ["Sn", "8h", 0.3597, 0.8597, 0], ["Bi", "4a", 0, 0, 0.25]], "relaxed_in": "r²SCAN", "starting_structure": "a calculated one from the Alexandria database"}, "values": {"log_moment_slope_with_log_volume": 0.82, "hydrostatic_bulk_modulus_GPa": 42.7}, "ground_state": {"method": "r²SCAN", "program": "dft", "energy_above_hull_meV_per_atom": 24, "magnetic_order": "ferromagnetic"}, "notes_on_the_results": {"notes": ["With 2% less and more volume (steps of 0.02 in ln V), and the shape and atoms relaxed, in the same magnetic order, the pressure changes by +0.88 and −0.83 GPa, which is a bulk modulus of 42.7 GPa. Each 1% of volume changes a by 0.27% and c by 0.46%.", "The integral of the spin density's size, which is 0.54 μB per atom, changes by −1.85% when squeezed and by +1.42% when stretched, so d ln m/d ln V is 0.82. The net moment changes by −0.066 and +0.050 μB per formula unit."]}, "run_times": {"this_property": ["r²SCAN relaxation in a fixed cell, 7 runs (16 atoms, 200 k-points, spin-polarised): from 24 s to 2.0 min (both of those: 1 step) on 16 vCPUs, summing to 8.5 min."]}}